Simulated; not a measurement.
{"formula": "BiMoO4F", "space_group": "C2/m", "property": "phonon spectrum", "method": {"name": "harmonic phonons by finite displacements in r²SCAN", "program": "The DFT code for the forces and phonopy 4.13 for the interpolation, with our own scripts for the force constants and sums", "known_error": "In our tests of r²SCAN on insulators without moments, the highest optical frequency at Γ, without any longitudinal shift, was typically 1.3% from the measured one (91 crystals) and the entropy at 298 K 1.2% (62), with nine in ten within about 6 and 4%, but one soft polar mode was 30% too low."}, "notes": ["The force constants are from frozen waves at 6 distinct wavevectors, on a superlattice that is at least 12 Å across. One further wave was calculated apart, and the interpolation doesn't use it.", "The LO–TO splitting is from Born charges and ε∞ found by perturbation theory with r²SCAN.", "The optical frequencies at Γ are without the shift of the longitudinal modes.", "The sums over the modes are given whether or not the crystal survives to each temperature, and leave out anharmonicity and thermal expansion.", "An instability between the calculated wavevectors could be missed, as could a weak one to a uniform strain.", "The Debye temperature is that of a Debye spectrum with the same mean frequency, and can lie far from the usual one, which rests on the sound waves.", "Wavevectors q are in the reciprocal axes of the conventional cell.", "The vibrations are calculated without spin–orbit coupling, which can shift them with such heavy atoms.", "The remaining notes are on the crystal's structure and ground state.", "With spin–orbit coupling a gap in r²SCAN is usually too narrow, so it needn't be nearer the real one than the gap without."], "caution": "Some of these results are doubtful; see the notes after them.", "structure": {"cell": {"a": 9.781, "b": 7.446, "c": 7.134, "beta": 107.71}, "sites": [["Bi", "4i", 0.2009, 0, 0.1305], ["Mo", "4i", 0.3493, 0, 0.7112], ["O", "4i", 0.2487, 0, 0.4589], ["O", "4i", 0.4684, 0, 0.2613], ["O", "8j", 0.1935, 0.3111, 0.1646], ["F", "4i", 0.011, 0, 0.8264]], "relaxed_in": "r²SCAN", "starting_structure": "a calculated one from the Alexandria database"}, "values": {"has_imaginary_modes": false, "highest_frequency_cm-1": 980, "optical_frequencies_at_gamma_cm-1": [40, 44, 48, 56, 57, 86, 98, 109, 110, 115, 116, 136, 147, 150, 161, 164, 172, 242, 263, 278, 290, 297, 314, 314, 318, 318, 331, 337, 354, 374, 384, 744, 754, 811, 821, 853, 870, 951, 954], "highest_longitudinal_frequency_at_gamma_cm-1": 980, "frequencies_at_zone_boundary_cm-1": {"q = (1, 0, 0)": [17, 30, 40, 46, 60, 61, 70, 75, 77, 78, 96, 107, 118, 126, 133, 153, 163, 166, 177, 177, 252, 261, 279, 292, 295, 299, 314, 320, 320, 337, 348, 364, 375, 382, 742, 761, 808, 843, 882, 919, 951, 956], "q = (0, 0, 1/2)": [30, 30, 40, 43, 52, 54, 61, 77, 94, 98, 105, 113, 118, 122, 125, 152, 153, 164, 184, 193, 263, 264, 265, 301, 304, 310, 310, 313, 328, 344, 344, 349, 375, 382, 746, 753, 811, 838, 848, 950, 957, 968], "q = (1, 0, 1/2)": [35, 39, 45, 50, 61, 69, 74, 92, 95, 96, 103, 105, 115, 132, 136, 149, 151, 177, 180, 194, 232, 265, 266, 290, 295, 304, 313, 316, 330, 337, 356, 361, 366, 376, 745, 759, 805, 836, 898, 915, 953, 960], "q = (1/2, 1/2, 1/2)": [38, 51, 52, 63, 65, 74, 85, 91, 92, 99, 101, 105, 112, 136, 139, 157, 172, 180, 198, 210, 250, 269, 280, 285, 299, 304, 309, 312, 313, 328, 337, 338, 378, 389, 776, 784, 817, 842, 886, 905, 951, 963], "q = (1/2, 1/2, 0)": [40, 42, 51, 57, 69, 71, 81, 83, 88, 99, 107, 111, 119, 130, 153, 157, 168, 173, 198, 211, 241, 271, 283, 284, 297, 298, 306, 308, 325, 329, 334, 344, 385, 402, 780, 786, 815, 844, 865, 917, 950, 962]}, "dispersion_cm-1": {"(ζ, 0, 0)": {"ζ = 0": [0, 0, 0, 40, 44, 48, 56, 57, 98, 109, 110, 110, 115, 136, 147, 150, 161, 162, 164, 173, 250, 263, 278, 297, 302, 314, 314, 318, 320, 337, 344, 354, 374, 430, 744, 754, 811, 832, 853, 927, 954, 978], "ζ = 1/2": [11, 32, 43, 47, 60, 61, 65, 66, 85, 91, 104, 116, 117, 121, 145, 151, 161, 165, 170, 172, 250, 262, 273, 296, 296, 305, 315, 320, 328, 332, 344, 352, 384, 410, 743, 758, 809, 835, 865, 927, 952, 969], "ζ = 1": [17, 30, 40, 46, 60, 61, 70, 75, 77, 78, 96, 107, 118, 126, 133, 153, 163, 166, 177, 177, 252, 261, 279, 292, 295, 299, 314, 320, 320, 337, 348, 364, 375, 382, 742, 761, 808, 843, 882, 919, 951, 956]}, "(0, ζ, 0)": {"ζ = 0": [0, 0, 0, 40, 44, 48, 56, 57, 86, 98, 109, 115, 116, 136, 138, 150, 160, 164, 173, 226, 242, 267, 278, 290, 297, 314, 314, 318, 318, 331, 337, 354, 374, 384, 754, 811, 821, 853, 870, 901, 951, 954], "ζ = 1/2*": [18, 34, 46, 62, 66, 72, 74, 88, 88, 99, 105, 106, 115, 136, 138, 156, 176, 176, 196, 214, 247, 277, 280, 290, 292, 301, 306, 318, 320, 322, 340, 355, 376, 379, 782, 787, 807, 846, 895, 905, 953, 954], "ζ = 1": [17, 30, 40, 46, 60, 61, 70, 75, 77, 78, 96, 107, 118, 126, 133, 153, 163, 166, 177, 177, 252, 261, 279, 292, 295, 299, 314, 320, 320, 337, 348, 364, 375, 382, 742, 761, 808, 843, 882, 919, 951, 956]}, "(0, 0, ζ)": {"ζ = 0": [0, 0, 0, 40, 44, 48, 56, 57, 91, 98, 109, 110, 115, 136, 147, 150, 157, 161, 164, 181, 263, 272, 278, 297, 303, 314, 314, 318, 318, 336, 337, 354, 374, 398, 744, 754, 811, 836, 853, 951, 954, 970], "ζ = 1/4*": [18, 26, 36, 45, 45, 48, 57, 63, 94, 98, 110, 110, 114, 128, 139, 151, 154, 156, 183, 184, 263, 267, 274, 300, 303, 310, 313, 317, 323, 335, 342, 353, 374, 391, 745, 754, 811, 837, 850, 951, 955, 969], "ζ = 1/2": [30, 30, 40, 43, 52, 54, 61, 77, 94, 98, 105, 113, 118, 122, 125, 152, 153, 164, 184, 193, 263, 264, 265, 301, 304, 310, 310, 313, 328, 344, 344, 349, 375, 382, 746, 753, 811, 838, 848, 950, 957, 968]}}, "density_of_states": {"bin_width_cm-1": 50, "percent_of_modes": [7, 17, 12, 10, 3, 10, 16, 6, 0, 0, 0, 0, 0, 0, 1, 4, 5, 2, 3, 4]}, "mean_frequency_cm-1": 320, "mean_frequency_by_element_cm-1": {"Bi": 99, "Mo": 297, "O": 400, "F": 241}, "debye_temperature_of_the_mean_frequency_K": 613, "widest_gap_cm-1": 309, "branch_groups": [{"branches": 20, "range_cm-1": [0, 226], "kinetic_energy_percent": {"O": 42, "Bi": 29, "Mo": 18, "F": 12}}, {"branches": 14, "range_cm-1": [232, 433], "kinetic_energy_percent": {"O": 64, "F": 26}}, {"branches": 8, "range_cm-1": [742, 980], "kinetic_energy_percent": {"O": 84, "Mo": 16}}], "zero_point_energy_meV_per_atom": 59.5, "vibrational_free_energy_meV_per_atom": {"50 K": 59, "100 K": 55, "200 K": 39, "298 K": 14, "600 K": -98, "1000 K": -303}, "vibrational_entropy_J_per_K_mol_atoms": {"50 K": 4.2, "100 K": 10.3, "200 K": 20.3, "298 K": 27.7, "600 K": 42.8, "1000 K": 54.9}, "isochoric_heat_capacity_J_per_K_mol_atoms": {"50 K": 6.3, "100 K": 11.6, "200 K": 17.1, "298 K": 19.8, "600 K": 23.1, "1000 K": 24.2}, "isochoric_specific_heat_at_298_K_J_per_g_K": 0.357, "mean_on_site_force_constant_N_per_m": {"Bi": 182, "Mo": 972, "O": 240, "F": 81}, "rms_displacement_along_one_axis_at_298_K_Å": null, "rms_displacement_along_one_axis_at_0_K_Å": null, "rms_displacement_by_axis_at_298_K_Å": null}, "ground_state": {"method": "r²SCAN", "program": "dft", "energy_above_hull_meV_per_atom": 14, "magnetic_order": "none"}, "notes_on_the_results": {"notes": ["No mode is imaginary at the wavevectors that were calculated. Between them the interpolation dips to 26i cm⁻¹ in a few modes, which is probably its own error. Calculated directly at q = (1/2, 0, 0), where it gave 25i, the lowest mode is 11 cm⁻¹. At its other dips, calculated directly, the lowest mode is 8 cm⁻¹ at q = (0, 1/4, 0).", "The zone's boundary is listed only where a wave doubles the cell. The softest mode there has 42% of its kinetic energy on Bi, 33% on Mo and 22% on O, and moves the atoms mostly along b.", "The displacements are unsettled and may be far off, and the sums at 50 to 200 K are less sure than the rest, since they rest on the longest waves, which the interpolation makes too soft.", "The dispersion's lines are in the reciprocal axes of the conventional cell, and run from Γ up to the wave that doubles the primitive cell. A point with * is interpolated, which is least sure for the lowest branches, and can make a real mode imaginary. At ζ = 0 the longitudinal modes have their shift for that direction. Here the interpolation may well make the lowest modes too soft.", "The remaining notes are on the crystal's structure and ground state.", "The crystal lies 14 meV per atom above another structure of this formula, one built by analogy with a form of YMoO₄F, in space group P2_1/c.", "Without spin–orbit coupling, a wide gap in r²SCAN of an oxide of Bi is typically within about 10% of the measured edge of absorption."]}, "run_times": {"this_property": ["r²SCAN single point, 29 runs (14 atoms): from 18 s (4×4×4 k-mesh) to 49 s (80 k-points) on 4 vCPUs (AMD EPYC), summing to 18 min.", "r²SCAN single point, 105 runs: from 10 s (28 atoms, 32 k-points) to 2.0 min (112 atoms, 10 k-points) on 16 vCPUs (AMD EPYC), summing to 50 min.", "r²SCAN DFPT permittivity and Born charges with their ground state (14 atoms, 45 k-points, further k-points of its own for the field's response): 17 s on 16 vCPUs (AMD EPYC).", "phonopy, phonon spectrum and thermal properties from given force constants (14 atoms): 5 s on 4 vCPUs (AMD EPYC).", "phonopy, phonon density of states from given force constants (14 atoms): 2 s on 4 vCPUs (AMD EPYC).", "phonopy, phonon dispersion from given force constants (14 atoms): 1 s on 4 vCPUs (AMD EPYC).", "Together these used 15 vCPU-hours."]}}